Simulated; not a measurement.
{"formula": "PdCu3", "space_group": "Pm-3m", "property": "relaxed structure and ground state", "method": {"name": "rVV10", "program": "VASP 6.6.1", "in_general": "The crystal is relaxed with density functional theory in VASP, a plane-wave PAW code, using rVV10, a nonlocal van der Waals functional, with spin. DFT starts from a learned potential's guess (PET-MAD or PET-OMat) where that lies near the starting structure, and from the starting structure too where the guess goes far. A few collinear magnetic orders are tried wherever a moment survives, and the relaxation keeps the starting symmetry unless such an order lowers it. All this is at 0 K, for perfectly ordered crystals, without zero-point energy, spin–orbit coupling or a Hubbard U. VASP gives the energies, forces and stresses, and our own optimiser moves the atoms and the cell, with the stress corrected for the finite cutoff."}, "structure": {"cell": {"a": 3.744}, "sites": [["Pd", "1a", 0, 0, 0], ["Cu", "3c", 0, 0.5, 0.5]], "relaxed_in": "rVV10", "starting_structure": "a measured one from the Crystallography Open Database", "before_relaxation": {"space_group": "Pm-3m", "cell": {"a": 3.69}, "sites": [["Pd", "1a", 0, 0, 0], ["Cu", "3c", 0, 0.5, 0.5]]}}, "values": {"volume_Å3_per_atom": 13.12, "density_g_per_cm3": 9.4, "formation_energy_eV_per_atom": -0.094, "band_gap_eV": 0.0, "magnetic_order": "none"}, "measured": ["Measured at an unlisted temperature: a = 3.690 Å (Wyckoff, The Structure of Crystals, second edition, 1931; COD 5910109). Cells that old were often given in kX units, and so may be 0.2% too short. The relaxed volume is 4.5% larger."], "notes_on_the_results": {"notes": ["Relaxed PdCu₃: space group Pm-3m, 4 atoms in the primitive cell, 13.12 Å³ per atom, 9.40 g/cm³", "Neighbours: Pd has 12 Cu at 2.65 Å [cuboctahedron]. Cu has 4 Pd at 2.65 Å and 8 Cu at 2.65 Å [cuboctahedron]. The shortest Pd–Pd distance is 3.74 Å.", "Formation energy: −0.094 eV per atom, from fcc Pd (space group Fm-3m, ferromagnetic in rVV10, unlike the real metal) and fcc Cu (space group Fm-3m).", "Magnetism: no moments. No lower state came from starting with parallel spins.", "Band gap (rVV10): none, so it is a metal. The density of states at the Fermi level, averaged over about 0.1 eV, is 0.42 per eV per atom."]}, "run_times": {"this_calculation": ["VASP, rVV10 single point, 3 runs (4 atoms, light settings): from 14 s (5×5×5 k-mesh, spin-polarised) to 34 s (500 k-points, spin-polarised) on 16 vCPUs, summing to 64 s.", "The learned potential PET-OMat, finite-difference Hessian to precondition DFT's relaxation, 2 runs (4 atoms): 5 to 6 s each on 4 vCPUs (AMD EPYC).", "VASP, rVV10 relaxation, 2 runs (4 atoms): 47 s (500 k-points, 4 steps) and 1.7 min (2,000 k-points, 3 steps) on 16 vCPUs (AMD EPYC).", "VASP, rVV10 single point with band energies (4 atoms, 864 k-points, bands at 85 k-points): 31 s on 16 vCPUs (Intel Xeon).", "Together these used 66 vCPU-minutes."]}}